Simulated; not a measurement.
{"formula": "YMgPd2As2", "space_group": "P6_3/mmc", "property": "relaxed structure and formation energy", "method": {"name": "r²SCAN", "program": "dft", "known_error": "On compounds other than oxides and halides in our tests, it missed measured formation enthalpies by 0.06 eV per atom and volumes by 1.6% on average. Its competing phases and elements may have used any of our builds. Put on one zero, their energies agreed within 0.13 meV per atom in nine of ten, but about one magnetic run in fifty ended in another state."}, "notes": ["A learned potential took the relaxation's first steps, and DFT finished it. No distortion of lower symmetry was looked for, except any that an order of spins or orbitals brings, so the crystal may be unstable against one.", "The hull is built from a list of measured and predicted phases of these elements, in the same method. Most of those were relaxed by a learned potential and then loosely by DFT, which in a few left the potential's cell as it was.", "In our tests the cohesive energies of 22 transition metals missed by 0.4 eV per atom on average, and a compound carries its elements' errors in proportion.", "The states at the Fermi level are averaged over about 0.1 eV.", "Our list of phases has no other structure of this formula, so none was compared."], "structure": {"cell": {"a": 4.278, "c": 13.804}, "sites": [["Y", "2b", 0, 0, 0.25], ["Mg", "2a", 0, 0, 0], ["Pd", "4f", "1/3", "2/3", 0.0964], ["As", "4f", "1/3", "2/3", 0.6251]], "relaxed_in": "r²SCAN", "before_relaxation": {"source": "a calculated one, made by putting other elements into a structure from the Materials Project or the Crystallography Open Database and relaxing it with the learned potential PET-OMat", "space_group": "P6_3/mmc", "cell": {"a": 4.306, "c": 13.937}, "sites": [["Y", "2b", 0, 0, 0.25], ["Mg", "2a", 0, 0, 0], ["Pd", "4f", "1/3", "2/3", 0.0998], ["As", "4f", "1/3", "2/3", 0.624]]}}, "values": {"formation_energy_eV_per_atom": -0.939, "energy_above_hull_meV_per_atom": 61, "cohesive_energy_eV_per_atom": 4.23, "band_gap_eV": 0.0, "states_at_fermi_level_per_eV_per_atom": 0.23, "unenhanced_sommerfeld_coefficient_mJ_per_K2_per_mol_of_atoms": 0.54, "density_g_per_cm3": 7.22, "volume_Å3_per_atom": 18.23, "magnetic_order": "none", "dimensions_of_bonding": 3, "is_polar": false, "nearest_neighbours_Å": {"Pd–As": 2.5, "Mg–Pd": 2.81, "Y–As": 3.01}, "neighbours": {"Y": "6 As at 3.01 Å, 6 Pd at 3.26 Å and 2 Mg at 3.45 Å [distorted YAs₆ trigonal prism]", "Mg": "6 Pd at 2.81 Å, 6 As at 3.01 Å and 2 Y at 3.45 Å [MgAs₆ octahedron]", "Pd": "4 As (3 at 2.50 and 1 at 3.06 Å), 3 Mg at 2.81 Å and 3 Y at 3.26 Å", "As": "4 Pd (3 at 2.50 and 1 at 3.06 Å), 3 Y at 3.01 Å and 3 Mg at 3.01 Å"}, "shortest_distances_of_other_pairs_Å": {"Pd–Pd": 3.63}, "lowest_mixture_of_other_formulas": [{"formula": "Mg2Pd5As", "space_group": "Pbam", "share_of_atoms": 0.381, "formation_energy_eV_per_atom": -0.615, "structure_is_from": "Alexandria"}, {"formula": "YAs", "space_group": "Fm-3m", "share_of_atoms": 0.333, "formation_energy_eV_per_atom": -1.816, "structure_is_from": "the Materials Project"}, {"formula": "MgPdAs", "space_group": "I4/mmm", "share_of_atoms": 0.214, "formation_energy_eV_per_atom": -0.636, "structure_is_from": "our own calculations"}, {"formula": "PdAs2", "space_group": "Pa-3", "share_of_atoms": 0.071, "formation_energy_eV_per_atom": -0.345, "structure_is_from": "the Materials Project"}], "energy_above_that_mixture_meV_per_atom": 61}, "notes_on_the_results": {"notes": ["Through its 6 As, Y shares faces with 2 Mg, edges with 6 Y and 6 Pd, and corners with 12 Mg and 12 Pd. Through its 6 As, Mg shares faces with 2 Y and 6 Pd, edges with 6 Mg, and corners with 12 Y and 6 Pd. Through its 4 As, Pd shares faces with 3 Mg, edges with 3 Y and 3 Pd, and corners with 6 Y, 3 Mg and 6 Pd (Pd–As–Pd 118°).", "The formation energy is relative to hcp Y (ferromagnetic in r²SCAN, unlike the real metal; the moments lower that metal by about 40 meV per Y atom), hcp Mg, fcc Pd (ferromagnetic in r²SCAN, unlike the real metal; the moments lower that metal by about 10 meV per Pd atom) and black As (not its usual form).", "No lower state came from starting with parallel spins.", "Its electrons could fill whole bands, but these overlap the next by at least 1.71 eV."]}, "run_times": {"relaxation_and_ground_state": ["r²SCAN single point, 5 runs (12 atoms): from 14 s (192 k-points, light settings) to 33 s (576 k-points) on 4 vCPUs (Intel Xeon), summing to 1.8 min.", "r²SCAN relaxation (12 atoms, 243 k-points, 6 steps): 7 s on 16 vCPUs (AMD EPYC).", "r²SCAN single point with band energies (12 atoms, 243 k-points, bands at 101 k-points): 14 s on 16 vCPUs (Intel Xeon).", "Together these used 13 vCPU-minutes."]}}